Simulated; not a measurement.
{"property": "capture of carriers at a defect's level", "host": "α-quartz SiO₂", "formula": "SiO2", "space_group": "P3_221", "defect": "N on a site of O next to an interstitial Cu", "symbol": "N_O–Cu_i", "level": "(-1/-2)", "method": "Every value is calculated by DFT, and not measured, in our plane-wave PAW DFT code. Each is under its method's name: the screened hybrid HSE06; DD-r²SCAN, which is r²SCAN with a share of 1/ε∞ = 0.417 of unscreened exact exchange; the middle-range hybrid HISS; or plain r²SCAN, whose gap is too narrow. The cell has 144 sites, on r²SCAN's lattice, with one mean-value k-point and smooth cutoffs centred on 510 eV (HSE06 and HISS) and 540 eV (DD-r²SCAN and r²SCAN). Each charge's start came from a search of many sites, shapes and spins in r²SCAN and HSE06, on an earlier build. HSE06 relaxed those starts. To find two states that a downhill path joins, one charge's structure is then given the other charge and relaxed. Each method relaxed both states at those spins, and followed each along the line through the minima, with closed shells kept unpolarised. Lower electronic states were searched for at both minima's structures, and not at the other points. The points take a looser SCF tolerance than the default, which moved a test's energy by under 0.2 meV. Where the carrier leaves its orbital on the defect, the difference of the two curves is extended as a straight line. Levels have Kumagai and Oba's correction (Phys. Rev. B 89, 195205), and count from that method's own band edges. The ions beyond the cell are added, as a second vibration that a point charge displaces, to the relaxation energies, Huang–Rhys factors, light, barriers and cross-sections. Cross-sections follow Alkauskas, Yan and Van de Walle (Phys. Rev. B 90, 075202), on each method's anharmonic curves. All take HSE06's electron–phonon coupling with the bands within 26 meV of the edge, uncorrected for the cell's charge, and a point charge's Sommerfeld factor at HSE06's harmonic mean mass. That analysis is by our own code. There is no spin–orbit coupling, dispersion term, vibrational entropy or narrowing of the gap by vibrations.", "lab_check": {"result": "This kind missed most of the marks that were set before it was compared with measurements. Only its levels passed. The figures are HSE06's, mostly for Si, Ge and GaN, and no gate oxide or silicon nitride was checked.", "levels": "Passed in HSE06 and DD-r²SCAN, and missed in the other two. 55 of 57 were found, and missed by 0.13 eV on average (10% of the gap), and by up to 0.67. DD-r²SCAN's missed by 0.13, HISS's by 0.18 and r²SCAN's by 0.28. Differences within a host missed by 0.14 eV, which is 90% of their mean size, though those over 0.2 eV had the right sign in 93% of pairs. The only three in oxides (Ga₂O₃ and ZnO) were all about 0.4 eV too shallow (34 to 71% of their depth). HSE06's gaps of GaN and AlN are 8% too narrow, and the other hybrids' 5 to 16% too wide. Oxides' gaps may be further off.", "relaxation_energies": "Missed. 20 were too large by 0.17 eV on average (53% of the measured mean), as an offset and not a factor, and the other hybrids' were larger still. In GaN about 0.07 eV of that comes from how the measured ones are defined. Changes within a host were good to 28%, and those over 0.1 eV had the right sign in 96% of pairs. Ten phonon energies were 37% too low, largely as they leave out the ions beyond the cell.", "light": "Missed. All 16 energies were too low, by 0.45 eV on average (17%; DD-r²SCAN's missed by 12% and HISS's by 11%) and by up to 1.3 in ZnO, though changes over 0.2 eV within a host all had the right sign. Ten widths in GaN were within 11% on average, but their order was unreliable.", "cross_sections": "Missed badly. 30 of 44 got a value. The 16 that release under three times their relaxation energy were off by a median factor of 10, and by up to 10⁵. The other 14 were off by a median factor of about 6,000, and by up to 10¹⁰ or more, nearly all too low, as were all 7 at attractive centres.", "barriers": "Missed. The cross-sections' own had a value for only 11, which missed by 0.02 eV on average, or as much as their size. Of the 16 classical barriers on the curves, 8 were under 0.1 eV, and the rest were 0.12 to 2.3 eV. So a high barrier or a small cross-section here doesn't show that the real capture is slow."}, "known_error": "A random sample, of 69 levels of 25 defects, was repeated in HSE06 in a cell about twice as large, at one k-point. In gaps over 2 eV the levels moved by 0.3% of the gap on average, the relaxation energies by 1.5% of their mean and the barriers by 5% of theirs. In narrower gaps those were 1.3%, 7% and 27%, the last mostly in a few cases. Cross-sections typically moved under twofold, but at worst by over 10⁵ (in Ge). By the later, fuller set of those repeats, about one in nine distances between the minima, and one in seven Huang–Rhys factors, moved by 10% or more. Searching 26 crossings in all coordinates changed their barriers by about 20% of their mean, and lowered 5 by over 0.1 eV. In a small cell, VASP's HSE06 repeated 172 sums of the two relaxation energies to 0.3% of their mean in the wider gaps, and to 0.5% in the narrower. In one more it ended in another electronic state, and was 55% higher. A barrier that rests on an extended curve is rough. Searching 61 defects again, with three times the random moves, found a lower state at 7 of their 183 stable charges (4%).", "definitions": "Q is the mass-weighted distance along the straight line from the higher charge's minimum (x = 0) to the lower's (x = 1). A charge's relaxation energy is its energy at the other's structure above its own minimum. Its phonon energy is from the cell's curvature along Q about that minimum, and its Huang–Rhys factor counts the phonons in its relaxation. A barrier on the curves is the least classical energy at which the two states meet, with the carrier at its band's edge. Tunnelling or a crossing off the line can make a real activation energy far lower, and a repulsive centre's field adds to it. Marcus's is (released − λ)²/4λ, for the mean relaxation energy λ, where the two are within twofold. A capture is inverted if it releases more than the final charge's relaxation energy. Light's energies are vertical ones, between the level and that band's edge. They're given where they lie in the gap and both charges keep the carrier on the defect, and don't show that it glows. A width is at half height, for a Gaussian. It takes one vibration along the line for all those in the cell, and so is narrower than they would give wherever soft and stiff ones both take part. A cross-section is for direct capture by many phonons alone, into one final structure, and is the coefficient over √(3kT/m), with the density-of-states mass. It leaves out capture through excited or hydrogen-like states, other vibrations, Auger capture and light, so a real one can be far larger. The carrier is taken to be in its band, though many oxides trap holes by themselves. A host's atom between the sites, with an empty site beside it, has sometimes just swung aside by about 1 Å, with its bonds whole. A small v is a vacancy.", "notes_with_values_in_HSE06_unless_they_name_another_method": ["Some of these results are doubtful; see the notes after them."], "band_gap_eV": {"HSE06": 7.82, "DD-r²SCAN": 10.58, "HISS": 8.97, "r²SCAN": 6.61}, "level_above_valence_band_eV": {"HSE06": 5.08, "DD-r²SCAN": 7.01, "HISS": 5.83, "r²SCAN": 4.24}, "distance_between_the_minima_u½Å": {"HSE06": 10.92, "DD-r²SCAN": 10.21, "HISS": 10.54, "r²SCAN": 11.11}, "longest_move_of_an_atom_Å": {"HSE06": 0.97, "DD-r²SCAN": 0.83, "HISS": 0.88, "r²SCAN": 1.02}, "part_of_each_relaxation_energy_from_ions_beyond_the_cell_eV": 0.33, "states": [{"charge": -1, "net_spin_μB": 1, "structure_in_HSE06": "One O lies between the sites, with 2 Si at 1.57 to 1.73 Å. One Cu lies between the sites, with 1 N at 1.88 Å, 2 O at 2.19 to 2.61 Å and 1 Si at 2.31 Å. One N lies on a 2-fold site of O, with 2 Si at 1.66 to 1.68 Å and 1 Cu at 1.88 Å. A 2-fold site of O is empty, 4.06 Å from the O, 1.47 Å from the Cu and 2.48 Å from the N.", "relaxation_energy_eV": {"HSE06": 1.39, "DD-r²SCAN": 1.33, "HISS": 1.46, "r²SCAN": 1.33}, "phonon_energy_meV": {"HSE06": 21, "DD-r²SCAN": 20, "HISS": 20, "r²SCAN": 21}, "Huang_Rhys_factor": {"HSE06": 53.0, "DD-r²SCAN": 53.0, "HISS": 59.0, "r²SCAN": 49.0}}, {"charge": -2, "net_spin_μB": 0, "structure_in_HSE06": "One O lies between the sites, with 2 Si at 1.59 to 1.68 Å. One Si lies between the sites, with 3 O at 1.59 to 1.65 Å, 1 N at 1.66 Å and 1 Cu at 2.62 Å. One O lies between the sites, with 2 Si at 1.58 to 1.72 Å. One Cu lies between the sites, with 1 N at 1.91 Å and 2 Si at 2.18 to 2.62 Å. One N lies 0.35 Å from a 2-fold site of O, with 2 Si at 1.64 to 1.66 Å and 1 Cu at 1.91 Å. A 2-fold site of O is empty, 1.19 Å from the O, 2.43 Å from the Si and 1.20 Å from the O. A 4-fold site of Si is empty, 2.86 Å from the O, 1.27 Å from the Si and 4.62 Å from the O. A 2-fold site of O is empty, 4.45 Å from the O, 2.86 Å from the Si and 6.19 Å from the O.", "relaxation_energy_eV": {"HSE06": 1.41, "DD-r²SCAN": 1.33, "HISS": 1.44, "r²SCAN": 1.41}, "phonon_energy_meV": {"HSE06": 20, "DD-r²SCAN": 18, "HISS": 19, "r²SCAN": 21}, "Huang_Rhys_factor": {"HSE06": 57.0, "DD-r²SCAN": 59.0, "HISS": 62.0, "r²SCAN": 55.0}}], "electron_capture": {"reaction": "N_O–Cu_i(-1) + e⁻ → N_O–Cu_i(-2)", "centre": "repulsive", "energy_released_eV": {"HSE06": 2.74, "DD-r²SCAN": 3.57, "HISS": 3.14, "r²SCAN": 2.37}, "barrier_on_the_curves_eV": {"DD-r²SCAN": "over 2.5"}, "Marcus's_barrier_eV": {"HSE06": 0.32, "DD-r²SCAN": 0.94, "HISS": 0.49, "r²SCAN": 0.18}, "emitted_light_eV": {"HSE06": 1.34, "DD-r²SCAN": 2.24, "HISS": 1.7, "r²SCAN": 0.96}, "its_width_at_0_K_eV": {"HSE06": 0.5, "DD-r²SCAN": 0.51, "HISS": 0.51, "r²SCAN": 0.5}, "absorbed_light_that_frees_the_carrier_eV": {"HSE06": 4.13, "DD-r²SCAN": 4.9, "HISS": 4.6, "r²SCAN": 3.7}, "doubts_on_the_cross_section": "A point charge overstates the repulsion of so heavy or weakly screened a carrier.", "direct_multiphonon_cross_section_at_300_K_cm²": {"HSE06": 2.7e-24, "DD-r²SCAN": "under 1e-24", "HISS": "under 1e-24", "r²SCAN": 2.1e-22}, "in_HSE06": {"coupling_eV_per_u½Å": 0.004, "coupling_taken_at": "N_O–Cu_i(-2)", "Sommerfeld_factor_at_300_K": 3.5e-05, "coefficient_at_300_K_cm³_per_s": 4.5e-17, "cross_section_cm²": {"150 K": "under 1e-24", "450 K": 1.9e-23}, "its_activation_energy_near_300_K_eV": 0.12}}, "hole_capture": {"reaction": "N_O–Cu_i(-2) + h⁺ → N_O–Cu_i(-1)", "centre": "attractive", "energy_released_eV": {"HSE06": 5.08, "DD-r²SCAN": 7.01, "HISS": 5.83, "r²SCAN": 4.24}, "barrier_on_the_curves_eV": {"HSE06": "over 2.5", "DD-r²SCAN": "over 2.5", "HISS": "over 2.5", "r²SCAN": "not found, as too few points count"}, "Marcus's_barrier_eV": {"HSE06": 2.42, "DD-r²SCAN": "over 2.5", "HISS": "over 2.5", "r²SCAN": 1.5}, "emitted_light_eV": {"HSE06": 3.69, "DD-r²SCAN": 5.68, "HISS": 4.37, "r²SCAN": 2.91}, "its_width_at_0_K_eV": {"HSE06": 0.49, "DD-r²SCAN": 0.49, "HISS": 0.49}, "absorbed_light_that_frees_the_carrier_eV": {"HSE06": 6.49, "DD-r²SCAN": 8.34, "HISS": 7.27, "r²SCAN": 5.65}, "doubts_on_the_cross_section": "In HSE06 the capture releases over three times its relaxation energy, where one vibration gives far too little, and other routes usually take over. An attractive centre often captures much faster through its hydrogen-like states.", "direct_multiphonon_cross_section_at_300_K_cm²": {"HSE06": "under 1e-24", "DD-r²SCAN": "under 1e-24", "HISS": "under 1e-24"}, "in_HSE06": {"coupling_eV_per_u½Å": 0.0057, "coupling_taken_at": "N_O–Cu_i(-1)", "Sommerfeld_factor_at_300_K": 130.0}}, "agreement_between_methods": {"the_level_lies": {"in the gap's upper half": "HSE06, DD-r²SCAN, HISS and r²SCAN"}, "the_lower_barrier_on_the_curves_is": {"the electron's": "HSE06 and HISS", "neither, within 0.05 eV or both too high": "DD-r²SCAN"}, "the_electron's_capture_is": {"inverted": "HSE06, DD-r²SCAN, HISS and r²SCAN"}, "the_hole's_capture_is": {"inverted": "HSE06, DD-r²SCAN, HISS and r²SCAN"}, "range_of_λ_among_the_hybrids_as_percent_of_its_mean": 9}, "atoms_in_HSE06": {"orbital_that_takes_the_carrier": "By Löwdin's projections at x = 0.44 and one k-point, which can make like atoms differ, it has 46% on Cu1 (mostly d), 30% on Si1 (mostly p) and 8% on N1 (mostly p), and 1% on the half of the atoms that is furthest from the defect.", "bonds_and_near_distances_that_change_most_Å_from_-1_to_-2": ["O2–Cu1 2.185 → 2.912", "Si2–Cu1 2.880 → 2.624", "Si1–Cu1 2.311 → 2.177", "Si4–O4 1.659 → 1.717", "Si4–O1 1.730 → 1.679", "Si4–O5 1.674 → 1.723"], "columns": "atom | place at x = 0, in Å from the defect's middle | move to x = 1, in Å | moments at x = 0 and 1, in μB | Bader charges likewise", "nearest_atoms": ["Cu1 | -0.47 1.49 0.45 | 0.43 -0.39 -0.05 | 0.49 0.00 | 0.56 0.20", "N1 | -0.40 0.14 -0.86 | -0.03 -0.19 -0.21 | 0.07 0.00 | -2.16 -2.24", "O1 | 0.30 -2.52 -0.90 | 0.55 0.06 -0.69 | 0.00 0.00 | -1.68 -1.68", "Si1 | 1.34 2.09 1.76 | -0.03 -0.01 0.05 | 0.23 0.00 | 2.56 2.28", "Si2 | 0.56 -1.11 -0.25 | 0.10 -0.11 -0.35 | 0.01 0.00 | 3.30 3.29", "Si3 | -1.83 -0.12 -1.66 | -0.11 0.01 -0.04 | 0.02 0.00 | 3.31 3.30", "Si4 | 0.53 -4.04 -1.68 | -0.10 -0.03 -0.11 | 0.00 0.00 | 3.37 3.36", "O2 | -2.22 2.71 0.92 | -0.21 0.01 -0.15 | 0.01 0.00 | -1.66 -1.68", "O3 | 0.24 -1.30 1.35 | 0.03 -0.50 -0.46 | 0.00 0.00 | -1.68 -1.69", "O4 | 0.01 -3.32 -3.09 | -0.89 -0.21 0.33 | 0.00 0.00 | -1.67 -1.66", "O5 | 2.14 -4.08 -1.23 | -0.18 -0.42 0.11 | 0.00 0.00 | -1.67 -1.67"]}, "curves_in_HSE06": {"columns": "x | Q in u½Å | the cell's energy in eV above its own minimum, of N_O–Cu_i(-1) | of N_O–Cu_i(-2). Brackets mark a point that the curve leaves out, as one charge's electrons are changing their state there or before it, and a dash one that wasn't obtained.", "points": ["-0.51 | -5.62 | 2.630 | 4.696", "-0.40 | -4.32 | 1.427 | 3.291", "-0.28 | -3.01 | 0.630 | 2.273", "-0.17 | -1.82 | 0.209 | 1.637", "0.00 | 0.00 | 0.000 | 1.076", "0.11 | 1.21 | 0.067 | 0.895", "0.22 | 2.43 | 0.228 | 0.800", "0.33 | 3.64 | 0.424 | 0.735", "0.44 | 4.85 | 0.608 | 0.656", "0.56 | 6.07 | 0.750 | 0.538", "0.67 | 7.28 | 0.842 | 0.380", "0.78 | 8.49 | 0.898 | 0.206", "0.89 | 9.70 | 0.953 | 0.061", "1.00 | 10.92 | 1.057 | 0.000", "1.18 | 12.83 | 1.472 | 0.211", "1.29 | 14.06 | 1.994 | 0.627", "1.42 | 15.46 | 2.886 | 1.420", "1.55 | 16.87 | 4.167 | 2.615"]}, "host_crystal": {"primitive_cell_Å": ["4.9192 0.0000 0.0000", "-2.4596 4.2602 0.0000", "0.0000 0.0000 5.4160"], "supercell_matrix": [[-2, 1, 0], [-2, -3, 0], [2, 1, 2]], "nearest_image_Å": 13, "means_over_directions_in_r²SCAN": {"optical_permittivity": 2.4, "static_permittivity": 4.5, "mean_longitudinal_optical_phonon_meV": 124}, "masses_of_one_band_and_valley_in_HSE06": {"electron": {"density_of_states": 0.49, "harmonic_mean": 0.49}, "hole": {"density_of_states": 4.2, "harmonic_mean": 3.0}}}, "notes_on_the_results": {"notes_with_values_in_HSE06_unless_they_name_another_method": ["This N_O–Cu_i(-1) lies 1.11 eV above the lowest that was found at that charge, and so is metastable. The level between the two charges' lowest states is at 6.19 eV from the valence band's edge.", "In N_O–Cu_i(-1) the pair has rearranged.", "In HSE06, DD-r²SCAN, HISS and r²SCAN an atom moves by over 0.6 Å, so one straight vibration describes the change only roughly.", "In DD-r²SCAN the bound on the electron's barrier holds only on this straight line. Two parabolas with the mean relaxation energy would cross at under half that height, so a bent path may be far lower.", "In r²SCAN the carrier changes its orbital on the defect between the minima. The curves keep to one orbital, so barriers beyond that change are less sure.", "A level that involves a strongly relaxed state can depend on the cell. "]}, "run_times": ["HSE06 relaxation and search for lower electronic states in our DFT code, 4 runs (145 atoms): 21 to 35 s each on one H100.", "HSE06 in our DFT code: both charges' relaxations, the points of both curves, and the searches for lower electronic states (145 atoms): 176 s on one H100.", "HSE06 relaxation of the perfect supercell, and band edges in the primitive cell, in our DFT code (144 atoms): 15 s on one H200.", "HSE06 electron–phonon couplings with the band edges in our DFT code (145 atoms): 109 s on one H100.", "DD-r²SCAN in our DFT code: both charges' relaxations, the points of both curves, and the searches for lower electronic states (145 atoms): 271 s on one H100.", "DD-r²SCAN relaxation of the perfect supercell, and band edges in the primitive cell, in our DFT code (144 atoms): 14 s on one H200.", "HISS in our DFT code: both charges' relaxations, the points of both curves, and the searches for lower electronic states (145 atoms): 258 s on one H100.", "HISS relaxation of the perfect supercell, and band edges in the primitive cell, in our DFT code (144 atoms): 24 s on one H200.", "r²SCAN in our DFT code: both charges' relaxations, the points of both curves, and the searches for lower electronic states (145 atoms): 790 s on 32 vCPUs (AMD EPYC 9755).", "r²SCAN relaxation of the perfect supercell, and band edges in the primitive cell, in our DFT code (144 atoms): 10 s on 32 vCPUs (AMD EPYC)."]}